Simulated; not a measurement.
{"formula": "RbPbScCl6", "space_group": "P-31c", "property": "Bader charges", "method": {"name": "r²SCAN+rVV10, with Bader's analysis of the density", "program": "our DFT code", "known_error": "In our tests on over 100 crystals, our DFT code's and VASP's mean charges of an element differed by 0.01 e in the median, and by about 0.3 e at most, in perchlorates, where our DFT code's match a calculation with all the electrons."}, "notes": ["A Bader charge is not an oxidation state: in a salt it's usually smaller, and in an alloy it also counts how the atoms share the space.", "Our own script averages the atoms' charges, and gives any maximum of the density on a bond between two like atoms of a non-metal or metalloid to those atoms.", "The values leave out spin–orbit coupling.", "The remaining notes are on the crystal's structure and ground state.", "The gap of a halide in r²SCAN+rVV10 is typically 25 to 35% too narrow, by our tests.", "With spin–orbit coupling a gap in r²SCAN+rVV10 is usually too narrow, so it needn't be nearer the real one than the gap without."], "structure": {"cell": {"a": 7.131, "c": 13.092}, "sites": [["Rb", "2b", 0, 0, 0], ["Pb", "2c", "1/3", "2/3", 0.25], ["Sc", "2d", "2/3", "1/3", 0.25], ["Cl", "12i", 0.0404, 0.3928, 0.6383]], "relaxed_in": "r²SCAN+rVV10", "starting_structure": "a calculated one from the Alexandria database"}, "values": {"mean_charges_e": {"Rb": 0.88, "Pb": 1.35, "Sc": 2.03, "Cl": -0.71}, "mean_basin_volumes_Å3": {"Rb": 28.8, "Pb": 24.6, "Sc": 9.7, "Cl": 35.3}}, "ground_state": {"method": "r²SCAN+rVV10", "program": "our DFT code", "energy_above_hull_meV_per_atom": 46, "magnetic_order": "none"}, "notes_on_the_results": {"notes": ["The basins leave out 5% of the cell, where the density is under 0.001 electrons per bohr³."]}, "run_times": {"this_property": ["Our DFT code, r²SCAN+rVV10 single point with Bader charges (18 atoms, 75 k-points): 10 s on 16 vCPUs (Intel Xeon)."]}}